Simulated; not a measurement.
{"formula": "LaMg2Zn4", "space_group": "I4/mmm", "property": "relaxed structure and formation energy", "method": {"name": "r²SCAN", "program": "dft", "known_error": "On alloys and other crystals with few anions or none in our tests, it missed measured formation enthalpies by 0.05 eV per atom and volumes by 1.5% on average. Its competing phases and elements may have used any of our builds. Put on one zero, their energies agreed within 0.13 meV per atom in nine of ten, but about one magnetic run in fifty ended in another state."}, "notes": ["A learned potential took the relaxation's first steps, and DFT finished it. No distortion of lower symmetry was looked for, except any that an order of spins or orbitals brings, so the crystal may be unstable against one.", "The hull is built from a list of measured and predicted phases of these elements, in the same method. Most of those were relaxed by a learned potential and then loosely by DFT, which in a few left the potential's cell as it was.", "The states at the Fermi level are averaged over about 0.1 eV.", "The formation energy is relative to double hcp La, hcp Mg and hcp Zn.", "Our list of phases has no other structure of this formula, so none was compared."], "caution": "Some of these results are doubtful; see the notes after them.", "structure": {"cell": {"a": 6.968, "c": 5.58}, "sites": [["La", "2a", 0, 0, 0], ["Mg", "4d", 0, 0.5, 0.25], ["Zn", "8h", 0.3131, 0.3131, 0]], "relaxed_in": "r²SCAN", "before_relaxation": {"source": "a calculated one from the Alexandria database", "space_group": "I4/mmm", "cell": {"a": 7.035, "c": 5.607}, "sites": [["La", "2a", 0, 0, 0], ["Mg", "4d", 0, 0.5, 0.25], ["Zn", "8h", 0.3121, 0.3121, 0]]}}, "values": {"formation_energy_eV_per_atom": -0.251, "energy_above_hull_meV_per_atom": 36, "cohesive_energy_eV_per_atom": 2.14, "band_gap_eV": 0.0, "states_at_fermi_level_per_eV_per_atom": 0.38, "unenhanced_sommerfeld_coefficient_mJ_per_K2_per_mol_of_atoms": 0.88, "density_g_per_cm3": 5.5, "volume_Å3_per_atom": 19.35, "magnetic_order": "none", "dimensions_of_bonding": 3, "is_polar": false, "nearest_neighbours_Å": {"Zn–Zn": 2.6, "Mg–Mg": 2.79, "La–Zn": 3.09}, "neighbours": {"La": "12 Zn (4 at 3.09 and 8 at 3.34 Å)", "Mg": "2 Mg at 2.79 Å and 8 Zn at 2.90 Å", "Zn": "4 Zn (2 at 2.60 and 2 at 3.05 Å), 4 Mg at 2.90 Å and 3 La (1 at 3.09 and 2 at 3.34 Å)"}, "shortest_distances_of_other_pairs_Å": {"La–Mg": 3.75}, "lowest_mixture_of_other_formulas": [{"formula": "LaMgZn4", "space_group": "P6/mmm", "share_of_atoms": 0.735, "formation_energy_eV_per_atom": -0.329, "structure_is_by_analogy": true}, {"formula": "LaMg8Zn4", "space_group": "I4/mmm", "share_of_atoms": 0.265, "formation_energy_eV_per_atom": -0.171, "structure_is_from": "Alexandria"}], "energy_above_that_mixture_meV_per_atom": 36}, "notes_on_the_results": {"notes": ["In a separate calculation of its elastic constants at 0 K, a strain lowered the structure's energy, so it came out mechanically unstable. These values are for it undistorted.", "The relaxed crystal is itself among the listed phases, one from Alexandria.", "No lower state came from starting with parallel or opposed spins."]}, "run_times": {"relaxation_and_ground_state": ["The learned potential PET-MAD, first guess at the structure, which DFT may not use (7 atoms): 12 s on 4 vCPUs (AMD EPYC).", "r²SCAN single point, 7 runs: from 7 s (7 atoms, 256 k-points, light settings) to 15 s (14 atoms, 128 k-points, spin-polarised, light settings) on 4 vCPUs, summing to 81 s.", "r²SCAN single point, 2 runs (14 atoms, 128 k-points, spin-polarised, light settings): 9 to 12 s each on 16 vCPUs (AMD EPYC).", "r²SCAN relaxation (7 atoms, 7×7×7 k-mesh, 5 steps): 14 s on 4 vCPUs (AMD EPYC).", "r²SCAN relaxation (7 atoms, 9×9×9 k-mesh, 5 steps): 9 s on 16 vCPUs (AMD EPYC).", "r²SCAN single point with band energies (7 atoms, 7×7×7 k-mesh, bands at 150 k-points): 17 s on 4 vCPUs (AMD EPYC).", "Together these used 16 vCPU-minutes."]}}